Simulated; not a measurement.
{"formula": "MoS2", "space_group": "P6_3/mmc", "property": "point defect", "of": {"defect": "Mo vacancy"}, "method": {"name": "HSE06 supercell at one k-point, with the atoms relaxed from where r²SCAN+rVV10 left them after a search in PBEsol, and corrected for its size, with r²SCAN+rVV10's changes of energy in a larger supercell of 114 atoms", "program": "VASP 6.6.1, with our DFT code for the band gap and the permittivities, and pydefect 0.10.1 for the correction", "known_error": "This sort of defect wasn't checked systematically, but donors' levels deeper than 0.1 eV were 0.3 eV from measured ones on average, and anion vacancies' 0.5 eV; those tests had no larger supercell and no relaxation in the hybrid."}, "notes": ["Charges from +2 to −4 were calculated, in a supercell of 54 atoms whose images lie 9.5 Å apart. There, at one mean-value k-point, away from Γ, VASP relaxed 51 defect structures with PBEsol, and then, with r²SCAN+rVV10, the best at each charge that the defect held. A relaxation stops, often at its first step in the second functional, once it is predicted to gain under 4 meV more in the first or 8 meV in the second, and that gain is counted. One that runs out of steps may have up to 50 meV left. The size correction (after Kumagai and Oba) uses a static permittivity of 5.6 to 14.8 by axis.", "Each charge's spin was chosen at a k-point that splits degenerate levels, and in PBEsol unless another came close there, so a higher one may be the true one."], "caution": "Some of these results are doubtful; see the notes after them.", "values": {"host_band_gap_eV": 1.35, "stable_charges": null, "transition_levels": [{"charges": "0/-1", "above_valence_band_eV": null, "below_conduction_band_eV": null}, {"charges": "-1/-2", "above_valence_band_eV": null, "below_conduction_band_eV": null}]}, "structure": {"cell": {"a": 3.176, "c": 12.514}, "sites": [["Mo", "2b", 0, 0, 0.25], ["S", "4f", "1/3", "2/3", 0.1258]], "relaxed_in": "r²SCAN+rVV10", "starting_structure": "a calculated one from the Materials Project"}, "ground_state": {"method": "r²SCAN+rVV10", "program": "our DFT code", "energy_above_hull_meV_per_atom": 5, "magnetic_order": "none"}, "notes_on_the_results": {"notes": ["The perfect crystal gains by a distortion that a defect or a carrier set off in another calculation, so it is probably unstable at 0 K, and these numbers are for the undistorted form.", "VASP then relaxed the perfect cell and seven of the defect's structures in HSE06, on the same lattice but without dispersion forces. The perfect cell's atoms moved by up to 0.02 Å, which gained 0.19 eV, and the defect's structures were given the same moves beforehand. The valence-band top is the perfect cell's highest level, moved by r²SCAN's step from its k-point to the true top. The gap of 1.35 eV is HSE06's by our DFT code on r²SCAN's structure, less the 0.09 eV by which relaxing narrowed it at the cell's k-point.", "The study in r²SCAN has these doubts. At a charge of −1 the search missed a lower structure, that of the next charge, so its energy and levels aren't settled. That charge may be the lowest in mid-gap, so the energy there isn't settled. The closed shell at a charge of −4 didn't come out stable, but may be, since in r²SCAN the size correction and the valence-band top's move to HSE06's come to over two thirds of its level's height. The hybrid started only from its structures, so a level beside a charge of −1 isn't settled here either.", "With r²SCAN+rVV10, VASP also relaxed the states that are stable or nearly so in a larger supercell, of 114 atoms whose images lie 13.8 Å apart, and corrected them likewise. That changed their energies by +0.21 eV at +1, +0.26 eV at 0, +0.04 eV at −1, −0.06 eV at −2 and −0.05 eV at −3. HSE06 wasn't run in that cell, and its energies at those charges are given the same changes. A still larger cell might move a level by up to as much again, either way.", "As the Fermi level rises through the gap, the defect's charge seems to go from 0 to −1, then −2. (0/−1) isn't settled, and came out 0.24 eV above the valence-band top and 1.11 eV below the conduction-band bottom. (−1/−2) isn't settled, and came out 1.16 eV above the valence-band top and 0.19 eV below the conduction-band bottom. No positive state was found to be stable in the gap (though the crossing (+1/0) lies only 0.17 eV inside the valence band).", "Counting from the valence-band top, the study from r²SCAN+rVV10's energies, in HSE06's gap of 1.44 eV on r²SCAN's structure, has (0/−1) at 0.32 eV; (−1/−2) at 0.74 eV; (−2/−3) at 1.43 eV. Not all of that study's levels are settled.", "At a charge of −2, with two unpaired electrons and 62% of the atoms' spin on three Mo, its 6 nearest S (at first 2.39 Å away) move about 0.05 Å outwards. At a charge of −1, with one unpaired electron and 47% of the atoms' spin on two Mo, its 6 nearest S (at first 2.39 Å away) move by up to 0.1 Å outwards and 0.8 Å inwards, and two S have formed a bond of 2.03 Å. At a charge of 0, its 6 nearest S (at first 2.39 Å away) move by up to 0.1 Å outwards and 0.6 Å inwards, and two S have formed a bond of 2.04 Å.", "The defect's own relaxation in HSE06 gained 0.01 eV at +2, 0.01 eV at +1, 0.02 eV at 0, 0.02 eV at −1, 0.02 eV at −2, 0.02 eV at −3 and 0.01 eV at −4.", "The following capture's numbers are only for information, and aren't settled, since its level isn't. At a charge of 0 the defect can capture an electron from the conduction-band bottom, which frees 1.11 eV. The atoms then move, by 3.6 amu^½ Å in mass-weighted distance, and give 0.04 eV to phonons, so the emission peaks at 1.07 eV. They relax too little within the cell for the phonons' energy to be told from noise, but by a classical estimate the band is 0.10 eV wide at half its height at 300 K. As it came, that energy is 35 meV, for a Huang–Rhys factor of 1.1, which is only for information. The two states' parabolas cross 7.6 eV up, which is the classical barrier to capture without light. Any error in HSE06's gap passes into these energies.", "At a charge of −2 or above, the vacancy's holes can bond the anions around it in many ways. So further starting structures brought those anions together, or moved one towards the empty site. The most promising new structures, if any, were also relaxed in r²SCAN+rVV10, and count where it finds them clearly lower. A still lower one isn't ruled out. That near the conduction-band bottom, and at so high a charge, (−1/−2) may not lie in the gap at all, given the error of the correction for the cell's size.", "In r²SCAN another spin lay about as low at a charge of 0. The hybrid wasn't run with that spin, so such a charge may be more stable than it seems here.", "The remaining notes are on the crystal's structure and ground state.", "The crystal lies 5 meV per atom above another structure of this formula, a measured one (COD 1531960) in space group P6_3/mmc too but with its atoms arranged differently.", "At its size, the gap in r²SCAN+rVV10 is typically 20 to 40% too narrow, by our tests, and can be under half the real one."]}, "run_times": {"this_property": ["Our DFT code, r²SCAN single point, 2 runs (6 atoms): 3 s (98 k-points) and 3 s (432 k-points) on 4 vCPUs.", "Our DFT code, r²SCAN single point with band energies, 4 runs (6 atoms): from 3 s (98 k-points, bands at 6 k-points) to 6 s (243 k-points, bands at 4 k-points) on 4 vCPUs, summing to 18 s.", "Our DFT code, HSE06 single point with band energies (6 atoms, 243 k-points, bands at 3 k-points): 27 s on 16 vCPUs (AMD EPYC).", "Our DFT code, r²SCAN DFPT Γ-point phonons, permittivity and Born charges with their ground state (6 atoms, 243 k-points, further k-points of its own for the field's response): 13 s on 16 vCPUs (AMD EPYC).", "pydefect, finite-size charge corrections, 57 runs: 2 to 4 s each on 4 vCPUs, summing to 2.4 min.", "Its runs, timed or not, include those on the perfect crystal, and the semilocal search for the defect's structures."]}}